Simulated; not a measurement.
{"formula": "ZnGe2P", "space_group": "Pmm2", "property": "plasma frequency and Fermi velocity", "method": {"name": "r²SCAN", "program": "The DFT code and BoltzTraP2 26.3.1", "known_error": "In our tests on 28 metals, its plasma frequencies missed the measured ones by 13% in the median and were mostly too high, most of all in the magnets Fe and FeSn, at 1.7 and 2.6 times the measured."}, "notes": ["BoltzTraP2 interpolated the bands from 2688 irreducible k-points. The sums over the Fermi surface are at 300 K, without spin–orbit coupling. The plasma frequency is Drude's, unscreened. All electrons are taken to have one mean free path λ, which isn't calculated. Correlations that make electrons heavier are left out."], "structure": {"cell": {"a": 3.513, "b": 4.004, "c": 5.971}, "sites": [["Zn", "1a", 0, 0, 0], ["Ge", "1c", 0.5, 0, 0.3033], ["Ge", "1d", 0.5, 0.5, 0.543], ["P", "1b", 0, 0.5, 0.7947]], "relaxed_in": "r²SCAN", "starting_structure": "a calculated one from the Alexandria database"}, "values": {"plasma_frequency_eV": 3.58, "rms_fermi_velocity_1e5_m_per_s": 7.86, "resistivity_times_mean_free_path_1e-16_ohm_m2": 32.0, "lowest_plasma_frequency_eV": 2.03, "highest_plasma_frequency_eV": 5.45, "resistivity_times_mean_free_path_along_best_axis_1e-16_ohm_m2": 15.7, "resistivity_times_mean_free_path_along_worst_axis_1e-16_ohm_m2": 68.7}, "ground_state": {"method": "r²SCAN", "program": "dft", "energy_above_hull_meV_per_atom": 90, "magnetic_order": "none"}, "notes_on_the_results": {"notes": ["The plasma frequency is 5.45 eV along a, 2.18 along b and 2.03 along c, with a root mean square of 3.58. On their own k-mesh, these sums have 0.17 states per eV and atom at the Fermi level.", "The resistivity times λ is 15.7 × 10⁻¹⁶ Ω m² along a, 63.3 along b and 68.7 along c, with a harmonic mean of 32.0."]}, "run_times": {"this_property": ["r²SCAN single point with band energies, 5 runs (4 atoms, 540 k-points): from 16 s (bands at 160 k-points) to 24 s (bands at 320 k-points) on 4 vCPUs (Intel Xeon), summing to 97 s.", "r²SCAN single point with band energies, 2 runs (4 atoms, 540 k-points): 7 s (bands at 972 k-points) and 17 s (bands at 2,688 k-points) on 16 vCPUs (AMD EPYC).", "BoltzTraP2, band interpolation and Boltzmann transport, 4 runs (4 atoms, 3 bands): from 6 s (160 irreducible k-points) to 39 s (2,688 irreducible k-points) on 4 vCPUs (Intel Xeon), summing to 61 s.", "Together these used 17 vCPU-minutes."]}}